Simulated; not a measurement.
{"material": "amorphous SiO₂/largely crystalline HfO₂ with an oxide layer of Ta, at 3.6×10¹⁴ cations/cm²", "family": "thinner and thicker dipole layers between amorphous silica and largely crystalline hafnia", "design": {"dopant": "Ta", "codopant": null, "share": 50, "cations": 4}, "added_cations_1e14_per_cm2": {"Ta": 3.63}, "method": "Learned potentials made this structure. NEP89 quenched the two films, and PET-MAD relaxed them, and then, with every mass set to 25 u, melted the middle of the stack at 5000 K, held it at 3200 K for 4.5 ps, cooled it to 1400 K in 9 ps and then to 100 K, and relaxed it. r²SCAN at 500 eV (PAW, Γ point, dipole correction) then relaxed it for up to 12 steps, towards 0.12 eV/Å. Atoms tagged 0 stayed where the potentials put them, and those tagged 2 moved as one body. The undoped stacks' and crystalline oxides' values were calculated beforehand in the DFT code, with the same PAW files. A threshold shift is the vacuum step of a blank, which is the same stack with a layer of HfO₂, less this stack's. The blank's layer has as many cations as this one. What HSE06 adds to the blank is taken from a blank with eight. No cell was tested for whether bonds still join the silica to the hafnia.", "check_against_measurements": "At this dose the method failed its check. With La, Al and Y, mean shifts from the blank were 0.165 V off, where predicting no shift gives 0.166, though the three came out in the measured order. From the stack with no layer, which wasn't the check's zero, they were 0.05 V off. The measured values were interpolated or scaled from other doses, and the other elements and quantities are unchecked at this one. Measured with Ta alone, in other stacks: about +0.1 V from a cap of unknown dose (Sato et al., VLSI Symposium 2008).", "limits": "There is no silicon channel, gate metal or fixed charge, and the layer was put at the interface by hand. The potentials have no explicit long-range electrostatics. PET-MAD's energies favour large dipoles more than r²SCAN's do, so it probably exaggerates differences between layers. The slab's free faces can set its gap. The melt's height is fixed by an assumed volume for each oxide, which the added thickness mostly repeats.", "note": "This is one small glass. Its step scatters from glass to glass by 0.6 to 1.2 V, depending on the layer, so only the mean of many is a prediction. A state's shares are as the DFT code divides it among the atoms, and another division would give other shares.", "zero_of_the_shifts": "The blank only adds HfO₂ to HfO₂, which should shift nothing, yet its vacuum step lies 0.21 ± 0.05 V from that of the stack with no layer, for an unknown cause. So the zero of these shifts is unsure by about that much, and those from the blank were mostly more negative than the measured ones.", "threshold_shift_of_all_cells_V": {"mean": -0.264, "standard_error": 0.068, "cells": 128, "mean_from_the_stack_with_no_layer": -0.051}, "r2SCAN": {"vacuum_step_hafnia_less_silica_eV": -4.059, "slab_gap_eV": 0.865, "highest_filled_state_shares": {"O": 0.94, "Si": 0.06, "Hf": 0.0, "Ta": 0.0}, "lowest_empty_state_shares": {"O": 0.38, "Si": 0.01, "Hf": 0.28, "Ta": 0.34}, "threshold_shift_V": 2.207, "largest_force_left_eV_per_angstrom": 0.69, "dopants": {"Ta": {"effective_coordination_number": 4.61, "oxygen_bond_angstrom": 1.913, "share_of_its_oxygens_on_Si": 0.29, "share_of_its_oxygens_on_Hf": 0.65}}, "Si_O_Si_bridges": 44, "oxygens_on_one_Si": 8, "O_O_bonds": 0}, "structure_from_the_learned_potentials": {"cell_angstrom": [10.5, 10.5, 28.0], "elements": "O O O O Si O Si O O O O O Si O O Si Si Si O Si Si O O O Si O Si O O Si O O O Si O O O O O Si Si O O Si O O O O O Si Si O O O O O O Si Si O Si O O O Si Si O O Si O O Si O O Hf Hf O O O O O O O O O Hf Hf O Hf O Hf Hf Hf Hf O O Hf O Hf O O O O O O O O Hf Hf O Hf Hf Hf O O O Hf O O O O O O Hf O Hf O O O O O O Hf Hf O O O Hf O O O O Hf Hf O Ta O Ta O O O O O Ta O Ta O O", "tags": "10110000110111101011100100001110110111110001000101110100000011100101001011211212112221121211122221221211121222221122222121121111121221211112221211111111111111", "positions_angstrom": [[4.58, 8.119, 9.961], [8.443, 6.073, 7.705], [4.32, 4.947, 13.233], [5.454, 10.0, 11.752], [9.724, 2.888, 8.186], [2.887, 0.908, 7.891], [4.263, 3.494, 6.859], [10.034, 6.24, 5.695], [1.045, 9.016, 9.834], [2.945, 9.553, 11.551], [4.219, 4.968, 6.192], [8.067, 7.699, 12.655], [3.347, 1.887, 9.203], [6.169, 6.017, 9.091], [7.951, 6.251, 14.812], [7.697, 0.242, 5.716], [0.868, 1.977, 11.438], [8.454, 5.959, 6.072], [7.173, 1.638, 11.06], [0.931, 6.901, 12.875], [3.782, 6.027, 12.127], [3.634, 6.554, 8.054], [2.22, 6.694, 5.889], [0.608, 0.386, 11.527], [1.938, 1.7, 6.804], [7.77, 4.581, 5.482], [6.352, 8.117, 5.976], [4.83, 7.526, 5.831], [8.869, 6.352, 10.322], [5.986, 0.555, 10.598], [7.849, 3.935, 9.908], [3.028, 2.708, 6.103], [8.921, 8.878, 8.965], [8.583, 5.25, 9.134], [8.655, 2.882, 6.999], [9.158, 1.768, 9.226], [4.397, 7.522, 12.475], [2.16, 6.065, 12.308], [2.072, 2.184, 10.302], [8.45, 2.512, 10.479], [7.491, 9.409, 8.359], [9.236, 10.458, 5.272], [0.541, 7.594, 7.79], [1.36, 9.485, 11.321], [6.641, 9.567, 5.244], [3.904, 3.24, 8.451], [10.012, 4.357, 8.821], [6.659, 10.054, 9.558], [6.643, 8.289, 7.558], [4.71, 6.554, 9.343], [8.663, 6.356, 11.908], [0.709, 8.372, 12.291], [7.672, 0.173, 7.35], [7.612, 5.158, 12.284], [0.144, 10.117, 7.557], [0.609, 8.67, 5.389], [5.844, 3.1, 6.688], [0.024, 8.908, 8.638], [0.727, 7.261, 6.19], [7.322, 1.73, 5.164], [7.904, 7.81, 14.273], [1.402, 2.377, 12.98], [4.042, 5.66, 10.596], [1.306, 0.767, 5.632], [0.179, 10.134, 5.927], [4.39, 8.793, 11.411], [0.671, 2.4, 7.605], [8.999, 8.591, 15.114], [3.73, 6.478, 6.456], [7.495, 7.1, 5.43], [4.631, 1.277, 10.018], [7.357, 3.101, 6.07], [4.891, 5.702, 19.164], [10.123, 2.413, 18.852], [7.369, 7.182, 22.408], [0.89, 3.942, 18.737], [2.336, 8.415, 18.943], [8.516, 1.932, 22.836], [2.818, 4.722, 15.413], [8.843, 3.683, 21.023], [7.363, 1.655, 18.632], [7.437, 9.037, 18.424], [3.266, 5.428, 22.834], [0.869, 3.679, 20.83], [0.83, 8.931, 22.789], [3.607, 1.647, 17.249], [9.124, 1.991, 17.189], [8.518, 8.93, 22.836], [6.266, 3.38, 18.448], [6.117, 3.684, 20.823], [9.113, 8.886, 17.147], [1.822, 9.096, 15.492], [3.757, 7.222, 18.396], [7.369, 3.682, 22.409], [3.272, 8.935, 22.832], [6.076, 8.933, 22.777], [4.708, 8.934, 21.303], [10.079, 6.053, 12.672], [9.96, 8.932, 21.314], [3.271, 1.932, 22.832], [0.567, 7.975, 16.81], [3.588, 3.682, 21.015], [5.532, 7.395, 17.152], [3.219, 7.629, 16.375], [9.951, 8.868, 19.092], [3.592, 7.183, 21.023], [9.848, 2.67, 11.416], [4.708, 1.934, 21.302], [7.372, 0.181, 22.409], [0.827, 1.934, 22.791], [9.96, 1.933, 21.315], [2.122, 3.681, 22.413], [6.175, 0.016, 18.758], [2.173, 0.315, 16.501], [8.841, 7.185, 21.018], [6.072, 5.433, 22.78], [2.122, 7.182, 22.414], [6.118, 7.181, 20.821], [0.871, 7.185, 20.829], [2.113, 5.841, 18.087], [3.592, 0.185, 21.016], [0.987, 10.394, 14.23], [3.653, 9.34, 14.647], [2.126, 0.182, 22.414], [8.71, 0.23, 16.676], [6.735, 7.065, 18.765], [8.408, 7.013, 17.43], [2.36, 2.882, 18.006], [4.797, 1.72, 19.007], [0.824, 5.436, 22.781], [4.968, 3.16, 16.832], [8.514, 5.435, 22.832], [4.705, 5.432, 21.305], [1.57, 5.979, 16.095], [6.076, 1.935, 22.776], [4.987, 8.762, 19.226], [10.241, 5.54, 19.266], [8.462, 5.208, 16.551], [5.909, 2.981, 13.881], [8.844, 0.182, 21.023], [0.87, 0.181, 20.834], [6.119, 0.181, 20.823], [0.705, 7.383, 18.83], [9.956, 5.435, 21.308], [10.472, 4.882, 16.749], [4.964, 8.733, 15.798], [0.175, 2.224, 15.819], [1.492, 1.604, 14.709], [7.707, 3.348, 16.937], [3.343, 2.157, 15.151], [8.668, 3.854, 14.755], [6.42, 8.455, 14.675], [1.256, 7.184, 14.473], [7.175, 4.412, 13.941], [5.108, 10.307, 16.893], [4.484, 3.886, 14.882], [5.941, 5.02, 15.38], [7.304, 5.146, 18.43]]}, "structure_after_r2SCAN": {"cell_angstrom": [10.5, 10.5, 28.0], "elements": "O O O O Si O Si O O O O O Si O O Si Si Si O Si Si O O O Si O Si O O Si O O O Si O O O O O Si Si O O Si O O O O O Si Si O O O O O O Si Si O Si O O O Si Si O O Si O O Si O O Hf Hf O O O O O O O O O Hf Hf O Hf O Hf Hf Hf Hf O O Hf O Hf O O O O O O O O Hf Hf O Hf Hf Hf O O O Hf O O O O O O Hf O Hf O O O O O O Hf Hf O O O Hf O O O O Hf Hf O Ta O Ta O O O O O Ta O Ta O O", "tags": "10110000110111101011100100001110110111110001000101110100000011100101001011211212112221121211122221221211121222221122222121121111121221211112221211111111111111", "positions_angstrom": [[4.604, 8.097, 9.948], [8.443, 6.073, 7.705], [4.2, 4.78, 13.007], [5.44, 9.974, 11.751], [9.724, 2.888, 8.186], [2.887, 0.908, 7.891], [4.263, 3.494, 6.859], [10.034, 6.24, 5.695], [1.071, 9.029, 9.813], [2.934, 9.452, 11.601], [4.219, 4.968, 6.192], [8.081, 7.623, 12.777], [3.353, 1.885, 9.18], [6.207, 5.995, 9.121], [8.122, 6.338, 15.103], [7.697, 0.242, 5.716], [0.863, 2.013, 11.359], [8.454, 5.959, 6.072], [7.156, 1.614, 11.064], [0.927, 6.98, 12.862], [3.743, 6.011, 12.005], [3.634, 6.554, 8.054], [2.22, 6.694, 5.889], [0.662, 0.42, 11.51], [1.938, 1.7, 6.804], [7.77, 4.581, 5.482], [6.352, 8.117, 5.976], [4.83, 7.526, 5.831], [8.829, 6.288, 10.409], [5.971, 0.537, 10.592], [7.83, 3.927, 9.931], [3.028, 2.708, 6.103], [8.922, 8.872, 8.983], [8.542, 5.244, 9.134], [8.655, 2.882, 6.999], [9.15, 1.767, 9.224], [4.441, 7.442, 12.444], [2.149, 6.152, 12.29], [2.07, 2.212, 10.248], [8.423, 2.499, 10.471], [7.491, 9.409, 8.359], [9.236, 10.458, 5.272], [0.541, 7.594, 7.79], [1.361, 9.496, 11.296], [6.641, 9.567, 5.244], [3.904, 3.24, 8.451], [10.012, 4.357, 8.821], [6.653, 10.039, 9.563], [6.643, 8.289, 7.558], [4.753, 6.535, 9.296], [8.684, 6.292, 11.993], [0.612, 8.417, 12.25], [7.672, 0.173, 7.35], [7.712, 5.076, 12.543], [0.144, 10.117, 7.557], [0.609, 8.67, 5.389], [5.844, 3.1, 6.688], [0.024, 8.908, 8.638], [0.727, 7.261, 6.19], [7.322, 1.73, 5.164], [7.956, 7.853, 14.373], [1.444, 2.484, 12.866], [3.972, 5.648, 10.492], [1.306, 0.767, 5.632], [0.179, 10.134, 5.927], [4.404, 8.746, 11.397], [0.671, 2.4, 7.605], [8.968, 8.801, 15.15], [3.73, 6.478, 6.456], [7.495, 7.1, 5.43], [4.608, 1.252, 10.025], [7.357, 3.101, 6.07], [4.784, 5.781, 19.102], [9.971, 2.912, 18.44], [7.296, 7.442, 22.324], [0.906, 4.222, 18.61], [2.356, 8.65, 18.899], [8.443, 2.192, 22.752], [2.92, 4.907, 15.385], [8.77, 3.943, 20.939], [7.225, 2.119, 18.536], [7.487, 9.473, 18.404], [3.193, 5.688, 22.75], [0.796, 3.939, 20.746], [0.756, 9.191, 22.705], [3.616, 1.905, 17.162], [9.035, 2.486, 16.726], [8.445, 9.19, 22.752], [6.131, 3.87, 18.413], [6.044, 3.944, 20.74], [9.16, 9.343, 17.104], [1.878, 9.289, 15.392], [3.779, 7.429, 18.393], [7.296, 3.942, 22.326], [3.199, 9.195, 22.749], [6.003, 9.193, 22.694], [4.635, 9.194, 21.219], [10.114, 6.06, 12.756], [9.887, 9.192, 21.23], [3.198, 2.192, 22.748], [0.583, 8.364, 16.765], [3.515, 3.942, 20.931], [5.572, 7.606, 17.17], [3.27, 7.81, 16.367], [9.977, 9.192, 19.07], [3.519, 7.443, 20.939], [9.828, 2.658, 11.41], [4.635, 2.194, 21.219], [7.298, 0.441, 22.326], [0.754, 2.194, 22.707], [9.886, 2.193, 21.231], [2.048, 3.941, 22.329], [6.189, 0.451, 18.656], [2.271, 0.488, 16.375], [8.768, 7.445, 20.934], [5.998, 5.693, 22.696], [2.048, 7.442, 22.33], [6.045, 7.441, 20.738], [0.797, 7.445, 20.745], [2.12, 6.1, 18.103], [3.518, 0.445, 20.932], [1.018, 10.515, 14.142], [3.736, 9.454, 14.572], [2.053, 0.442, 22.331], [8.614, 0.644, 16.576], [6.797, 7.546, 18.766], [8.498, 7.458, 17.536], [2.312, 3.065, 17.939], [4.687, 1.972, 18.969], [0.751, 5.696, 22.698], [4.907, 3.462, 16.793], [8.441, 5.695, 22.749], [4.632, 5.692, 21.221], [1.753, 6.2, 16.043], [6.002, 2.195, 22.693], [5.017, 9.0, 19.166], [10.126, 5.822, 19.121], [8.701, 5.598, 16.949], [6.151, 3.049, 14.128], [8.771, 0.442, 20.94], [0.797, 0.441, 20.75], [6.046, 0.441, 20.739], [0.694, 7.684, 18.728], [9.882, 5.695, 21.225], [10.666, 5.133, 16.7], [5.017, 8.928, 15.777], [0.326, 2.371, 15.712], [1.583, 1.732, 14.582], [7.528, 3.92, 16.891], [3.411, 2.321, 15.042], [8.906, 3.818, 15.018], [6.461, 8.483, 14.706], [1.287, 7.344, 14.446], [7.355, 4.489, 14.265], [5.166, 10.552, 16.816], [4.515, 4.038, 14.702], [5.804, 5.364, 15.101], [7.332, 5.578, 18.614]]}, "run_times": ["melt and quench of 2 cells with the learned potential PET-MAD, 64 runs (158 atoms): 1,997 to 5,531 s each on 4 vCPUs (AMD EPYC, Intel Xeon).", "r²SCAN relaxation, 128 runs (158 atoms): 118 to 1,079 s each on 16 vCPUs (AMD EPYC, Intel Xeon).", "HSE06 single point, 4 runs (158 atoms): 459 to 984 s each on 16 vCPUs (AMD EPYC, Intel Xeon)."]}